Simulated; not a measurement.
{"formula": "CoRhS4", "space_group": "P2_1/c", "property": "magnetic ground state among collinear orders", "method": {"name": "r²SCAN", "program": "dft", "known_error": "On metals of V to Ni other than oxides and halides in our tests, it told rightly whether a magnet has a net moment or is an antiferromagnet in 82 of 96, made strong magnets' net moments 14% too large on average, and gave moments to 13 of 22 that have no magnetic order. Its competing phases and elements may have used any of our builds. Put on one zero, their energies agreed within 0.13 meV per atom in nine of ten, but about one magnetic run in fifty ended in another state."}, "notes": ["The moments are spins alone, and a site's is that within a sphere whose radius is about 0.4 of its atom's shortest bond.", "The polarisation is averaged over about 0.1 eV.", "Moments that are too large can reverse the polarisation's sign, as they do in iron.", "In our tests r²SCAN made most magnetic metals' net moments too large, a few by over half. A weak moment can be several times too large, and even a large one may not be real.", "Without a U, r²SCAN can turn an insulating sulfide or selenide with moments into a metal, as r²SCAN did GaV₄S₈ in our tests, though most such metals had no gap in HSE06 either."], "caution": "Some of these results are doubtful; see the notes after them.", "values": {"magnetic_order": "ferromagnetic", "kind_of_order_is_decided_in_this_method": true, "net_moment_μB_per_formula_unit": 2.0, "magnetisation_T": 0.26, "site_moments_μB": {"Co": 1.62, "Rh": 0.22}, "spin_polarisation_at_fermi_level_percent": 72, "list_of_orders": [{"order": "parallel spins", "energy_meV_per_magnetic_atom": 0}, {"order": "spins opposed in none of the Co–Co pairs at 3.99 Å and half at 5.67 Å", "energy_meV_per_magnetic_atom": 12.4}, {"order": "spins opposed in none of the Co–Co pairs at 3.99 Å and all at 5.67 Å", "energy_meV_per_magnetic_atom": 21}, {"order": "spins opposed in all of the Co–Co pairs at 3.99 Å and none at 5.67 Å", "energy_meV_per_magnetic_atom": 35}]}, "structure": {"cell": {"a": 5.673, "b": 5.636, "c": 5.643, "beta": 90.05}, "sites": [["Co", "2a", 0, 0, 0], ["Rh", "2d", 0.5, 0, 0.5], ["S", "4e", 0.103, 0.1089, 0.6099], ["S", "4e", 0.3878, 0.6071, 0.6069]], "relaxed_in": "r²SCAN", "starting_structure": "a calculated one from the Materials Project"}, "ground_state": {"method": "r²SCAN", "program": "dft", "energy_above_hull_meV_per_atom": 6}, "notes_on_the_results": {"notes": ["By their coarse meshes of k-points, the list's energies can be several meV off.", "This is the lowest state found from 17 collinear starts. The list's distances and energies, per Co, are from rougher runs with fewer k-points, on the structure relaxed from parallel spins. With the two compared states relaxed and with the full k-points, the best other state of short period (spins opposed in none of the pairs at 3.99 Å and all at 5.67 Å) lies 20 meV per Co higher. An order that turns over less often, as with two layers up and two down, or unevenly, as with one spin in four, lies closer to parallel spins, at +12.2 meV per Co with the full k-points, but isn't counted as the best other state. The list leaves out further states, from +40 up.", "The minority spin has a gap of 1.00 eV, with the Fermi level within 0.05 eV of its upper edge."]}}